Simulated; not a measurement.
{"formula": "CsAg2ZrCl8", "space_group": "P-1", "property": "plasma frequency and Fermi velocity", "method": {"name": "r²SCAN+rVV10", "program": "The DFT code and BoltzTraP2 26.3.1", "known_error": "In our tests on 28 metals, its plasma frequencies missed the measured ones by 13% in the median and were mostly too high, most of all in the magnets Fe and FeSn, at 1.7 and 2.6 times the measured."}, "notes": ["BoltzTraP2 interpolated the bands from 946 irreducible k-points. The sums over the Fermi surface are at 300 K, without spin–orbit coupling. The plasma frequency is Drude's, unscreened. All electrons are taken to have one mean free path λ, which isn't calculated. Correlations that make electrons heavier are left out."], "caution": "Some of these results are doubtful; see the notes after them.", "structure": {"cell": {"a": 6.285, "b": 6.493, "c": 8.531, "alpha": 94.04, "beta": 107.59, "gamma": 99.56}, "sites": [["Cs", "1a", 0, 0, 0], ["Ag", "2i", 0.3433, 0.4513, 0.7773], ["Zr", "1f", 0.5, 0, 0.5], ["Cl", "2i", 0.1419, 0.7609, 0.3466], ["Cl", "2i", 0.2515, 0.5261, 0.032], ["Cl", "2i", 0.2902, 0.2946, 0.4871], ["Cl", "2i", 0.4237, 0.9129, 0.7608]], "relaxed_in": "r²SCAN+rVV10", "starting_structure": "a calculated one from the Alexandria database"}, "values": {"plasma_frequency_eV": 1.08, "rms_fermi_velocity_1e5_m_per_s": 2.27, "resistivity_times_mean_free_path_1e-16_ohm_m2": 97.8, "lowest_plasma_frequency_eV": 0.09, "highest_plasma_frequency_eV": 1.85, "resistivity_times_mean_free_path_along_best_axis_1e-16_ohm_m2": 33.6, "resistivity_times_mean_free_path_along_worst_axis_1e-16_ohm_m2": null}, "ground_state": {"method": "r²SCAN+rVV10", "program": "dft", "energy_above_hull_meV_per_atom": 85, "magnetic_order": "none"}, "notes_on_the_results": {"notes": ["The plasma frequency is 1.85 eV along a, 0.27 at 16° from [111] and 0.09 at 16° from [01−1], with a root mean square of 1.08. On their own k-mesh, these sums have 0.23 states per eV and atom at the Fermi level.", "The resistivity times λ is 33.6 × 10⁻¹⁶ Ω m² along a, 1200 at 16° from [111] and 7900 at 18° from [01−1], with a harmonic mean of 97.8. A product of over 999 isn't given as a value, since it is only rough, and the k-mesh's noise can make it far too low.", "A plasma frequency under 0.2 eV may be mostly the k-mesh's noise.", "Its free electrons move almost only along one direction. Such a metal often opens a gap by a Peierls distortion, which needs a larger cell or less symmetry than the relaxation allows.", "The remaining notes are on the crystal's structure and ground state.", "The crystal's relaxation moved far from the starting structure.", "Started from a learned potential's guess instead, DFT relaxes the crystal into another form, with space group P-1 and 28.15 Å³ per atom, which is 27 meV per atom lower, and which the energy above the hull doesn't count.", "The ground state's Fermi level lies about 0.3 eV below a gap of about 2.6 eV, with 1 hole between them for every 12 atoms.", "By the formula's charges, there are holes on its Ag or its anions, which r²SCAN+rVV10 may spread too far. So the real crystal may have moments or a gap, as most other salts with such holes do in our calculations."]}, "run_times": {"this_property": ["r²SCAN+rVV10 single point with band energies, 5 runs (12 atoms, 144 k-points): from 19 s (bands at 136 k-points) to 93 s (bands at 946 k-points) on 16 vCPUs (Intel Xeon), summing to 3.3 min.", "BoltzTraP2, band interpolation and Boltzmann transport, 3 runs (12 atoms, 2 bands): from 2 s (136 irreducible k-points) to 4 s (946 irreducible k-points) on 4 vCPUs (Intel Xeon), summing to 8 s.", "Together these used 53 vCPU-minutes."]}}